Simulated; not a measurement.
{"formula": "NaGd3Ti2Sb2O14", "space_group": "C2/m", "property": "magnetic ground state among collinear orders", "method": {"name": "r²SCAN", "program": "dft", "known_error": "On compounds whose moments are Gd's in our tests, it told rightly whether a magnet has a net moment or is an antiferromagnet in 74 of 88, and gave a net moment to 14 of the 68 antiferromagnets. Its competing phases and elements may have used any of our builds. Put on one zero, their energies agreed within 0.13 meV per atom in nine of ten, but about one magnetic run in fifty ended in another state."}, "notes": ["The moments are spins alone, and a site's is that within a sphere whose radius is about 0.4 of its atom's shortest bond.", "A label such as Gd1 counts that element's sites, in the structure's order.", "The values with spin–orbit coupling rest on a further run, with no atom moved and the spins started along c. All the others leave it out.", "The gap in r²SCAN is typically 20 to 30% too narrow, by our tests."], "caution": "Some of these results are doubtful; see the notes after them.", "structure": {"cell": {"a": 12.477, "b": 7.33, "c": 7.197, "beta": 124.6}, "sites": [["Na", "2a", 0, 0, 0], ["Gd", "2c", 0, 0, 0.5], ["Gd", "4e", 0.25, 0.25, 0], ["Ti", "2b", 0, 0.5, 0], ["Ti", "2d", 0, 0.5, 0.5], ["Sb", "4f", 0.25, 0.25, 0.5], ["O", "4i", 0.1305, 0, 0.8713], ["O", "4i", 0.1727, 0, 0.4278], ["O", "4i", 0.4291, 0, 0.1815], ["O", "8j", 0.1236, 0.2996, 0.5761], ["O", "8j", 0.1297, 0.3081, 0.1784]], "relaxed_in": "r²SCAN", "starting_structure": "a calculated one from the Alexandria database"}, "values": {"magnetic_order": "ferrimagnetic", "kind_of_order_is_decided_in_this_method": false, "net_moment_μB_per_formula_unit": 7.0, "magnetisation_T": 0.3, "site_moments_μB": {"Gd1": -6.82, "Gd2": 6.82}, "with_spin_orbit": {"sizes_of_spin_moments_μB": {"Gd": 6.79}, "net_spin_moment_μB_per_formula_unit": 6.97}, "without_it_on_the_same_k_points": {"sizes_of_spin_moments_μB": {"Gd": 6.82}, "net_spin_moment_μB_per_formula_unit": 7.0}, "list_of_orders": [{"order": "spins opposed in all of the Gd1–Gd2 pairs at 3.65 Å and none at 6.23 Å", "energy_meV_per_magnetic_atom": -2.1}, {"order": "the ground state's order (spins opposed in all of the Gd1–Gd2 pairs at 3.65 Å and all at 6.23 Å)", "energy_meV_per_magnetic_atom": -2.1}, {"order": "spins opposed in half of the Gd1–Gd2 pairs at 3.65 Å, half at 6.23 Å and none of the Gd2–Gd2 pairs at 6.24 Å", "energy_meV_per_magnetic_atom": -2.0}, {"order": "parallel spins", "energy_meV_per_magnetic_atom": 0}]}, "ground_state": {"method": "r²SCAN", "program": "dft", "energy_above_hull_meV_per_atom": 0}, "notes_on_the_results": {"notes": ["By their coarse meshes of k-points, the list's energies can be several meV off.", "The magnetic order is undecided, since the lowest states are too close to rank with confidence. One of them has opposed spins and no net moment, and the values are for another. Spins are opposed in all of the Gd1–Gd2 pairs at 3.65 Å and in none of the Gd2–Gd2 pairs at 3.66 Å.", "This is the lowest state found from ten collinear starts. The list's distances and energies, per Gd, are from rougher runs with fewer k-points, on the structure relaxed from parallel spins. With the full k-points, and relaxed only where that promised a gain, this state lies 2.1 meV per Gd below parallel spins. Relaxing this order promised next to no gain, so its structure is the one to which the parallel start relaxed. The list leaves out further states, from −2.0 up."]}}